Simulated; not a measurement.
{"formula": "Sr2LaPtO6", "space_group": "Fm-3m", "property": "Bader charges", "method": {"name": "r²SCAN, with Bader's analysis of the density", "program": "our DFT code", "known_error": "In our tests on over 100 crystals, our DFT code's and VASP's mean charges of an element differed by 0.01 e in the median, and by about 0.3 e at most, in perchlorates, where our DFT code's match a calculation with all the electrons."}, "notes": ["A Bader charge is not an oxidation state: in a salt it's usually smaller, and in an alloy it also counts how the atoms share the space.", "Our own script averages the atoms' charges, and gives any maximum of the density on a bond between two like atoms of a non-metal or metalloid to those atoms.", "Electrons between the atoms, as in an electride, count as an atom's unless the density has a maximum there.", "The values leave out spin–orbit coupling.", "The remaining notes are on the crystal's structure and ground state.", "Without a U, r²SCAN can turn an insulating oxide or halide with moments into a metal.", "The magnetic orders were compared without spin–orbit coupling, which is strong on Pt, and can change which is lowest.", "r²SCAN can give a metal moments that are too large, or that the real one lacks, and can choose the wrong order."], "caution": "The crystal's structure or ground state is in some doubt; see the notes after the results.", "structure": {"cell": {"a": 8.486}, "sites": [["Sr", "8c", 0.25, 0.25, 0.25], ["La", "4a", 0, 0, 0], ["Pt", "4b", 0.5, 0.5, 0.5], ["O", "24e", 0.2699, 0, 0]], "relaxed_in": "r²SCAN", "starting_structure": "a calculated one from the Alexandria database"}, "values": {"mean_charges_e": {"Sr": 1.66, "La": 2.04, "Pt": 1.87, "O": -1.21}, "mean_basin_volumes_Å3": {"Sr": 18.8, "La": 16.8, "Pt": 11.2, "O": 14.5}}, "ground_state": {"method": "r²SCAN", "program": "our DFT code", "energy_above_hull_meV_per_atom": 118, "magnetic_order": "ferromagnetic"}, "notes_on_the_results": {"notes": ["The remaining notes are on the crystal's structure and ground state.", "The Pt ions lie on a symmetry axis and, by a rough count from the net moment, may have their d level partly filled. Uniform strains that split it led to no clearly lower state, but no run started from a Jahn–Teller distortion that alternates from ion to ion. So r²SCAN could have missed a gap that needs such a distortion, or an order of the orbitals or charges.", "Spin–orbit coupling takes the ground state's largest spin moment from 0.37 to 0.08 μB."]}, "run_times": {"this_property": ["Our DFT code, r²SCAN single point with Bader charges (10 atoms, 8×8×8 k-mesh, spin-polarised): 39 s on 4 vCPUs (Intel Xeon)."]}}